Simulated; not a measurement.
{"formula": "Ho2CuGe4O12", "space_group": "P-1", "property": "electric field gradients and quadrupole couplings", "method": {"name": "r²SCAN+U (U = 3 eV on Cu)", "program": "our DFT code", "known_error": "In our tests on 74 crystals, none a known magnet or with a U, 83 quadrupole couplings lay typically 10% from the measured ones, but small ones can be far off, and in four salts with nearly degenerate d orbitals Fe's Mössbauer splittings were mostly 1.6 to 3 times too large."}, "notes": ["The gradients are for atoms at rest. Vzz is the tensor's principal value of largest size. A coupling is the size of eQVzz/h, for the isotope's tabulated quadrupole moment Q (Stone, IAEA, INDC(NDS)-0833, 2021). A site's number counts its element's sites in the structure's order.", "The gradients are those of the magnetic state, whose order, uneven filling of the orbitals or slight distortion can give a site a gradient or an asymmetry that the structure's symmetry forbids. Where it makes a site's atoms differ, the largest is given. An NQR line leaves out the hyperfine field of that order, which would split it.", "Any hyperfine field from the 4f moments of Ho is left out.", "The remaining notes are on the crystal's structure and ground state.", "Ho is calculated as trivalent, with its 4f electrons held in the core, so their moment and levels are left out. Its PAW file is pslibrary's, regenerated with an added f projector that was set by agreement with VASP.", "In our tests on ten oxides and oxychlorides of divalent Cu, the gap in r²SCAN with a U missed measured ones by 0.4 eV on average, and was from 1.0 too narrow to 0.4 too wide.", "r²SCAN+U can choose the wrong magnetic order, or give one to a crystal that really has none."], "caution": "The crystal's structure or ground state is in some doubt; see the notes after the results.", "structure": {"cell": {"a": 4.923, "b": 7.163, "c": 7.877, "alpha": 66.5, "beta": 87.31, "gamma": 77.61}, "sites": [["Ho", "2i", 0.0469, 0.7686, 0.4535], ["Cu", "1a", 0, 0, 0], ["Ge", "2i", 0.4202, 0.3814, 0.7938], ["Ge", "2i", 0.4614, 0.1649, 0.2236], ["O", "2i", 0.218, 0.423, 0.6035], ["O", "2i", 0.2271, 0.065, 0.3896], ["O", "2i", 0.2476, 0.0094, 0.7962], ["O", "2i", 0.2526, 0.7733, 0.1939], ["O", "2i", 0.2667, 0.3003, 0.01], ["O", "2i", 0.4108, 0.6556, 0.7147]], "relaxed_in": "r²SCAN+U (U = 3 eV on Cu)", "starting_structure": "a measured one from the Crystallography Open Database"}, "values": {"sites": {"Ho": {"Vzz_1e21_V_per_m2": null}, "Cu": {"Vzz_1e21_V_per_m2": -15.2, "asymmetry": 0.02, "Vzz_axis": "at 88° to its shortest bond (to O)", "isotope": "63Cu", "quadrupole_coupling_size_MHz": 80.8, "highest_NQR_line_MHz": 40.4}, "Ge1": {"Vzz_1e21_V_per_m2": 9.02, "asymmetry": 0.77, "isotope": "73Ge", "quadrupole_coupling_size_MHz": 42.8, "highest_NQR_line_MHz": 6.78}, "Ge2": {"Vzz_1e21_V_per_m2": -7.09, "asymmetry": 0.43, "isotope": "73Ge", "quadrupole_coupling_size_MHz": 33.6, "highest_NQR_line_MHz": 5.51}, "O1": {"Vzz_1e21_V_per_m2": 9.01, "asymmetry": 0.18, "isotope": "17O", "quadrupole_coupling_size_MHz": 5.58, "highest_NQR_line_MHz": 1.66}, "O2": {"Vzz_1e21_V_per_m2": 9.88, "asymmetry": 0.26, "isotope": "17O", "quadrupole_coupling_size_MHz": 6.11, "highest_NQR_line_MHz": 1.81}, "O3": {"Vzz_1e21_V_per_m2": 10.6, "asymmetry": 0.48, "isotope": "17O", "quadrupole_coupling_size_MHz": 6.56, "highest_NQR_line_MHz": 1.89}, "O4": {"Vzz_1e21_V_per_m2": 10.4, "asymmetry": 0.37, "isotope": "17O", "quadrupole_coupling_size_MHz": 6.43, "highest_NQR_line_MHz": 1.88}, "O5": {"Vzz_1e21_V_per_m2": 10.9, "asymmetry": 0.65, "isotope": "17O", "quadrupole_coupling_size_MHz": 6.74, "highest_NQR_line_MHz": 1.89}, "O6": {"Vzz_1e21_V_per_m2": 10.7, "asymmetry": 0.65, "isotope": "17O", "quadrupole_coupling_size_MHz": 6.65, "highest_NQR_line_MHz": 1.86}}}, "ground_state": {"method": "r²SCAN+U", "program": "our DFT code", "energy_above_hull_meV_per_atom": 21, "magnetic_order_without_4f_moments": "ferromagnetic", "kind_of_order_is_decided_in_this_method": false}, "notes_on_the_results": {"notes": ["In 10²¹ V/m², Vzz comes out as −16.8 (asymmetry 0.76) at Ho. That isn't given as a value, since the 4f electrons are frozen as a round shell, which leaves out their own gradient.", "By Löwdin's projections, Cu's d orbitals hold 9.23 electrons, and dxy + dx²−y² − (dxz + dyz)/2 − dz² is −0.69, with z along the axis of Vzz. These counts move charge from anions to cations, so they compare only between sites with like neighbours, and to about 0.03 electron. A positive imbalance makes Vzz more positive, but uneven p orbitals, which aren't counted, often outweigh it.", "The remaining notes are on the crystal's structure and ground state.", "The magnetic order is undecided, since the lowest states are too close to rank with confidence.", "The gap depends on the order: in r²SCAN+U and on the same k-points, another state, with opposed spins and no net moment, has a gap that is 0.11 eV wider.", "The electrons with a U may settle in several states, and this is the lowest that a search found in this cell."]}, "run_times": {"this_property": ["Our DFT code, r²SCAN+U single point with electric field gradients (19 atoms, 192 k-points, spin-polarised): 66 s on 16 vCPUs (AMD EPYC).", "Our DFT code, r²SCAN+U single point (19 atoms, 192 k-points, spin-polarised): 64 s on 16 vCPUs (AMD EPYC).", "Together these used 35 vCPU-minutes."]}}